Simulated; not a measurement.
{"formula": "CaAuGe", "space_group": "Imm2", "property": "orbital make-up of the electronic states", "method": {"name": "r²SCAN, with Löwdin's projections of the states", "program": "our DFT code", "known_error": "In our tests on 61 crystals, our DFT code and VASP agreed within 0.05 eV on a centre and 1 point on a share nine times in ten, but another choice of orbitals often changes a share by 10 to 60% of itself, and typically moves a centre by 0.1 eV, or by 0.3 for an early metal's d and 0.7 for a metal's p."}, "notes": ["Our DFT code projects the states on free atoms' orbitals, made orthogonal by Löwdin's method, and our own script averages over energy, so counts and shares are approximate.", "A shell's centre is the mean energy of the middle 80% of its filled states, over all its element's atoms, and its marks are the means around their 10% and 90% points. Its count includes its share of the bonds, so a formally empty shell has one too.", "Energies are from the Fermi level, and states are counted down to −12 eV, or −17 for Ge 4s and Ge 4p. A shell may have gaps between its marks, so its centre is a mean and needn't be a level. Weight in a distant band can pull a mark far out, and the centre too.", "Densities of states are of both spins, and are converged to about 5%, except beside narrow peaks and in dips. Those at the Fermi level are averaged over about 0.1 eV, so beside a steep edge they take in its tail.", "The rest of the states lies in shells that aren't named, such as most elements' outer s, or in no orbital, as between the atoms. Most metals' empty p shells aren't projected on, so their neighbours' counts and shares take in part of that weight.", "The empty d shell of Ca is projected on for the shares, and not for the counts.", "The d shell of Ca is wide enough to take in part of the neighbours' states, so its weight at the Fermi level can be too high.", "These states are calculated without spin–orbit coupling, which would split Au 5d."], "values": {"filled_shells": {"Au 5d": {"electrons_per_atom": 9.7, "centre_eV": -5.34, "lower_mark_eV": -6.1, "upper_mark_eV": -4.0}, "Ge 4s": {"electrons_per_atom": 1.6, "centre_eV": -9.03, "lower_mark_eV": -10.9, "upper_mark_eV": -3.4}, "Ge 4p": {"electrons_per_atom": 3.5, "centre_eV": -3.33, "lower_mark_eV": -6.5, "upper_mark_eV": -1.2}}, "states_at_the_fermi_level_per_eV_per_atom": 0.27, "mean_states_per_eV_per_atom_in_ranges_from_the_fermi_level": {"−1.5 to 0 eV": 0.22, "−0.3 to 0 eV": 0.22, "0 to 0.3 eV": 0.35, "0 to 1.5 eV": 0.4}, "shares_at_the_fermi_level_percent": {"Ca 3d": 38, "Ge 4p": 19, "Au 5d": 5, "Ge 4s": 2, "the rest": 36}, "states_at_the_fermi_level_per_eV_per_atom_of_its_element": {"Ca 3d": 0.3, "Au 5d": 0.038, "Ge 4s": 0.019, "Ge 4p": 0.15}}, "structure": {"cell": {"a": 4.54, "b": 7.076, "c": 7.831}, "sites": [["Ca", "2a", 0, 0, 0], ["Ca", "2b", 0, 0.5, 0.0655], ["Au", "4d", 0, 0.224, 0.3685], ["Ge", "4d", 0, 0.3096, 0.7009]], "relaxed_in": "r²SCAN", "starting_structure": "a calculated one from the Open Quantum Materials Database"}, "ground_state": {"method": "r²SCAN", "program": "our DFT code", "energy_above_hull_meV_per_atom": 0, "magnetic_order": "none"}, "notes_on_the_results": {"notes": ["Within 1.5 eV of the Fermi level the density of states, per eV and atom and averaged over about 0.1 eV, is highest (0.79) at the upper end of that range. Within 1.5 eV of the Fermi level it is lowest (0.14) at −0.40 eV."]}, "run_times": {"this_property": ["Our DFT code, r²SCAN single point with density of states, 2 runs (6 atoms, 9×9×9 k-mesh, 17×17×17 k-mesh for the density of states): 41 to 48 s each on 16 vCPUs (AMD EPYC).", "Of these, the runs added for the analysis of the shells (methods run: r²SCAN) used 13 vCPU-minutes.", "Of these, the runs added for the analysis of the Fermi level (methods run: r²SCAN) used 11 vCPU-minutes.", "A calculation may also rest on runs that weren't added for it."]}}